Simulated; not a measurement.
{"formula": "Sb3SeI7", "space_group": "P3m1", "property": "relaxed structure and formation energy", "method": {"name": "r²SCAN+rVV10", "program": "our DFT code", "known_error": "On layered crystals in our tests, it missed measured formation enthalpies by 0.08 eV per atom and volumes by 1.9% on average. Its competing phases and elements may have used any of our builds. Put on one zero, their energies agreed within 0.13 meV per atom in nine of ten, but about one magnetic run in fifty ended in another state."}, "notes": ["A learned potential took the relaxation's first steps, and DFT finished it. No distortion of lower symmetry was looked for, except any that an order of spins or orbitals brings, so the crystal may be unstable against one.", "The values with spin–orbit coupling rest on a further run, with no atom moved. All the others leave it out. In our tests on six compounds, our DFT code and VASP differed by 0.01 eV per atom on average in the coupling's effect on the formation energy.", "The hull is built from a list of measured and predicted phases of these elements, in the same method. Most of those were relaxed by a learned potential and then loosely by DFT, which in a few left the potential's cell as it was.", "A label such as I1 counts that element's sites, in the structure's order.", "The formation energy is relative to rhombohedral Sb, trigonal Se and solid I₂.", "Our list of phases has no other structure of this formula, so none was compared.", "The gap of a halide in r²SCAN+rVV10 is typically 25 to 35% too narrow, by our tests.", "With spin–orbit coupling a gap in r²SCAN+rVV10 is usually too narrow, so it needn't be nearer the real one than the gap without."], "structure": {"cell": {"a": 8.45, "c": 6.867}, "sites": [["Sb", "3d", 0.1591, 0.8409, 0], ["Se", "1a", 0, 0, 0.2183], ["I", "1b", "1/3", "2/3", 0.7219], ["I", "3d", 0.5041, 0.4959, 0.2512], ["I", "3d", 0.8332, 0.1668, 0.7293]], "relaxed_in": "r²SCAN+rVV10", "before_relaxation": {"source": "a calculated one from the Alexandria database", "space_group": "P3m1", "cell": {"a": 8.601, "c": 7.594}, "sites": [["Sb", "3d", 0.1596, 0.8404, 0], ["Se", "1a", 0, 0, 0.1954], ["I", "1b", "1/3", "2/3", 0.746], ["I", "3d", 0.5006, 0.4994, 0.2299], ["I", "3d", 0.8345, 0.1655, 0.7566]]}}, "values": {"formation_energy_eV_per_atom": -0.351, "energy_above_hull_meV_per_atom": 16, "cohesive_energy_eV_per_atom": 2.28, "band_gap_eV": 1.7, "gap_is_direct": false, "least_direct_gap_eV": 1.89, "density_g_per_cm3": 5.21, "volume_Å3_per_atom": 38.61, "magnetic_order": "none", "formation_energy_with_spin_orbit_eV_per_atom": -0.336, "band_gap_with_spin_orbit_eV": 1.44, "least_direct_gap_with_spin_orbit_eV": 1.57, "dimensions_of_bonding": 2, "is_polar": true, "nearest_neighbours_Å": {"Sb–Se": 2.77, "Sb–I": 3.03}, "neighbours": {"Sb": "1 Se at 2.77 Å and 5 I (2 at 3.03, 2 at 3.06 and 1 at 3.19 Å) [SbSeI₅ octahedron, angles 86 to 93°]", "Se": "3 Sb at 2.77 Å", "I1": "3 Sb at 3.19 Å", "I2": "2 Sb at 3.06 Å (92° apart)", "I3": "2 Sb at 3.03 Å (84° apart)"}, "lowest_mixture_of_other_formulas": [{"formula": "SbI3", "space_group": "R-3", "share_of_atoms": 0.727, "formation_energy_eV_per_atom": -0.367, "structure_is_from": "the Materials Project"}, {"formula": "SbSeI", "space_group": "Pnma", "share_of_atoms": 0.273, "formation_energy_eV_per_atom": -0.366, "structure_is_from": "the Materials Project"}], "energy_above_that_mixture_meV_per_atom": 16}, "notes_on_the_results": {"notes": ["Through its 1 Se and 5 I, Sb shares edges with 4 Sb.", "The strongest bonds, judged by their lengths, form layers, and the shortest contact between those is I–I at 4.07 Å.", "The relaxed crystal is itself among the listed phases, one from Alexandria.", "No moments survive from a start with parallel spins.", "The band gap is indirect, from a point near k = (0.07, 0.33, 0.28) to A. The least direct gap lies at A. Here k is in the reciprocal axes of the conventional cell."]}, "run_times": {"relaxation_and_ground_state": ["The learned potential PET-MAD, first guess at the structure, which DFT may not use (11 atoms): 23 s on 4 vCPUs (Intel Xeon).", "Our DFT code, r²SCAN+rVV10 single point, 2 runs (11 atoms): 11 s (18 k-points) and 51 s (36 k-points, spin-polarised) on 4 vCPUs (Intel Xeon).", "Our DFT code, r²SCAN+rVV10 relaxation, 2 runs (11 atoms): 10 s (36 k-points, 7 steps) and 10 s (150 k-points, 2 steps) on 16 vCPUs (Intel Xeon).", "Our DFT code, r²SCAN+rVV10 single point with band energies, 2 runs (11 atoms, 36 k-points): 10 s (bands at 34 k-points) and 16 s (bands at 51 k-points) on 16 vCPUs (Intel Xeon).", "Our DFT code, r²SCAN+rVV10 single point with band energies (11 atoms, 36 k-points, bands at 21 k-points): 30 s on 4 vCPUs (Intel Xeon).", "Our DFT code, r²SCAN+rVV10+SOC single point with band energies, 2 runs (11 atoms, 18 k-points): 12 s (with a search for the band edges over many further k-points) and 25 s (bands at 11 k-points) on 16 vCPUs (Intel Xeon).", "Together these used 30 vCPU-minutes."]}}